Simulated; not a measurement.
{"formula": "SrAgVTe3", "space_group": "P2_1/m", "property": "relaxed structure and formation energy", "method": {"name": "r²SCAN+rVV10", "program": "dft"}, "notes": ["A learned potential took the relaxation's first steps, and DFT finished it. No distortion of lower symmetry was looked for, except any that an order of spins or orbitals brings, so the crystal may be unstable against one.", "The values with spin–orbit coupling rest on a further run, with no atom moved and the spins started along c. All the others leave it out.", "The hull is built from a list of measured and predicted phases of these elements, in the same method. Most of those were relaxed by a learned potential and then loosely by DFT, which in a few left the potential's cell as it was.", "In our tests the cohesive energies of 22 transition metals missed by 0.4 eV per atom on average, and a compound carries its elements' errors in proportion.", "The states at the Fermi level are averaged over about 0.1 eV.", "A label such as Te1 counts that element's sites, in the structure's order.", "Our list of phases has no other structure of this formula, so none was compared.", "r²SCAN+rVV10 can give a metal moments that are too large, or that the real one lacks, and can choose the wrong order."], "values": {"formation_energy_eV_per_atom": -0.871, "energy_above_hull_meV_per_atom": 82, "cohesive_energy_eV_per_atom": 3.8, "band_gap_eV": 0.0, "states_at_fermi_level_per_eV_per_atom": 0.55, "unenhanced_sommerfeld_coefficient_mJ_per_K2_per_mol_of_atoms": 1.3, "density_g_per_cm3": 6.37, "volume_Å3_per_atom": 27.36, "magnetic_order": "ferromagnetic", "kind_of_order_is_decided_in_this_method": true, "net_moment_μB_per_formula_unit": 2.01, "formation_energy_with_spin_orbit_eV_per_atom": -0.868, "band_gap_with_spin_orbit_eV": 0.0, "states_at_fermi_level_with_spin_orbit_per_eV_per_atom": 0.57, "dimensions_of_bonding": 3, "is_polar": false, "nearest_neighbours_Å": {"Ag–Te": 2.74, "V–Te": 2.81, "Sr–Te": 3.29}, "neighbours": {"Ag": "4 Te (1 at 2.74, 2 at 2.82 and 1 at 2.93 Å), 2 Ag at 2.85 Å and 2 V at 3.40 Å [AgTe₄ tetrahedron, angles 97 to 121°]", "Sr": "8 Te at 3.29 to 3.98 Å and 3 Ag (1 at 3.69 and 2 at 3.80 Å)", "V": "6 Te (1 at 2.81, 3 at 2.83 and 2 at 2.85 Å) and 2 Ag at 3.40 Å [VTe₆ octahedron, angles 81 to 104°]", "Te1": "1 Ag at 2.74 Å, 2 V at 2.85 Å and 3 Sr (2 at 3.35 and 1 at 3.68 Å)", "Te2": "3 V at 2.83 Å and 2 Sr at 3.29 Å", "Te3": "1 V at 2.81 Å, 3 Ag (2 at 2.82 and 1 at 2.93 Å) and 3 Sr (2 at 3.41 and 1 at 3.98 Å)"}, "lowest_mixture_of_other_formulas": [{"formula": "VTe2", "space_group": "Pa-3", "share_of_atoms": 0.5, "formation_energy_eV_per_atom": -0.547, "structure_is_by_analogy": true}, {"formula": "SrTe", "space_group": "Fm-3m", "share_of_atoms": 0.333, "formation_energy_eV_per_atom": -2.04, "structure_is_from": "the Materials Project"}, {"formula": "Ag", "share_of_atoms": 0.167}], "energy_above_that_mixture_meV_per_atom": 82}, "structure": {"cell": {"a": 8.164, "b": 4.245, "c": 9.841, "beta": 105.72}, "sites": [["Ag", "2e", 0.081, 0.25, 0.0904], ["Sr", "2e", 0.2172, 0.25, 0.7617], ["V", "2e", 0.6804, 0.25, 0.6654], ["Te", "2e", 0.1034, 0.25, 0.3732], ["Te", "2e", 0.5557, 0.25, 0.3675], ["Te", "2e", 0.7132, 0.25, 0.9573]], "relaxed_in": "r²SCAN+rVV10", "before_relaxation": {"source": "a calculated one from the Open Quantum Materials Database", "space_group": "P2_1/m", "cell": {"a": 8.098, "b": 4.239, "c": 10.01, "beta": 105.83}, "sites": [["Ag", "2e", 0.0795, 0.25, 0.0967], ["Sr", "2e", 0.2263, 0.25, 0.7726], ["V", "2e", 0.6835, 0.25, 0.6648], ["Te", "2e", 0.1001, 0.25, 0.3755], ["Te", "2e", 0.5544, 0.25, 0.3728], ["Te", "2e", 0.7082, 0.25, 0.9508]]}}, "notes_on_the_results": {"notes": ["Through its 4 Te, Ag shares edges with 2 Ag, 3 Sr and 2 V, and corners with 2 Ag (Ag–Te–Ag 97°), 6 Sr and 1 V. Through its 8 Te, Sr shares faces with 2 Sr and 1 V, edges with 3 Ag, 4 Sr and 3 V, and corners with 6 Ag and 6 V. Through its 6 Te, V shares a face with 1 Sr, edges with 2 Ag, 3 Sr and 4 V, and corners with 1 Ag and 6 Sr.", "The formation energy is relative to fcc Ag, fcc Sr (ferromagnetic in r²SCAN+rVV10, unlike the real metal; the moments lower that metal by about 8 meV per Sr atom), bcc V and trigonal Te."], "on_the_method": {"known_error": "On compounds with a large volume per atom in our tests, it missed measured formation enthalpies by 0.06 eV per atom and volumes by 1.7% on average. Its competing phases and elements may have used any of our builds. Put on one zero, their energies agreed within 0.13 meV per atom in nine of ten, but about one magnetic run in fifty ended in another state."}}, "run_times": {"relaxation_and_ground_state": ["The learned potential PET-OMat, first guess at the structure, which DFT may not use (12 atoms): 7 s on 4 vCPUs (Intel Xeon).", "r²SCAN+rVV10 single point (12 atoms, 32 k-points, spin-polarised): 27 s on 4 vCPUs (AMD EPYC).", "r²SCAN+rVV10 single point, 18 runs: from 11 s (12 atoms, 144 k-points, light settings) to 2.6 min (48 atoms, 70 k-points, spin-polarised) on 16 vCPUs (AMD EPYC), summing to 14 min.", "r²SCAN+rVV10 relaxation (12 atoms, 120 k-points, spin-polarised, 6 steps): 30 s on 16 vCPUs (AMD EPYC).", "r²SCAN+rVV10 single point with band energies, 3 runs (12 atoms, 280 k-points, spin-polarised): from 32 s (bands at 10 k-points) to 51 s (bands at 206 k-points) on 16 vCPUs (AMD EPYC), summing to 1.9 min.", "r²SCAN+rVV10 single point with density of states (12 atoms, 70 k-points, 560-point k-mesh for the density of states, spin-polarised): 18 s on 16 vCPUs (AMD EPYC).", "r²SCAN+rVV10+SOC single point with density of states (12 atoms, 70 k-points, 560-point k-mesh for the density of states): 1.9 min on 16 vCPUs (AMD EPYC).", "Together these used 5.0 vCPU-hours."]}}